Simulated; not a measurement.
{"formula": "NaPuSn2Cl8", "space_group": "P-1", "property": "relaxed structure and formation energy", "method": {"name": "r²SCAN+U (U = 1 eV on Pu)", "program": "dft", "known_error": "On 18 oxides and halides of Np and Pu in our tests, each left out of the fit of its elements' energies, it missed measured formation enthalpies by 0.04 eV per atom on average, but, partly against estimated enthalpies, it put some halides 0.05 to 0.27 too low."}, "notes": ["A learned potential took the relaxation's first steps, and DFT finished it. No distortion of lower symmetry was looked for, except any that an order of spins or orbitals brings, so the crystal may be unstable against one.", "The values with spin–orbit coupling rest on a further run, with no atom moved and the spins started along c. All the others leave it out.", "The hull is built from a list of measured and predicted phases of these elements, in the same method. Most of those were relaxed by a learned potential and then loosely by DFT, which in a few left the potential's cell as it was.", "The energies of the metals with a U, and of O₂, F₂ and Cl₂, each have a shift that is fitted to measured formation enthalpies.", "The density takes Pu's mass number as 244.", "A label such as Cl1 counts that element's sites, in the structure's order.", "The formation energy is relative to bcc Na, Pu's fitted energy, grey Sn and Cl₂'s fitted energy.", "Our list of phases has no other structure of this formula, so none was compared.", "The moments on plutonium are the spins alone, without the orbital moment, which opposes the spin and is usually as large or larger. The real moments on plutonium, and their order, may be quite different, or they may vanish. With five 5f electrons plutonium's real moment is about 1 μB at most, and with six it is zero, so a larger spin here doesn't mean a larger real moment.", "Plutonium has no stable isotope, so this crystal is radioactive.", "The formation energy isn't corrected for spin–orbit coupling.", "In our tests on NpO₂ and PuO₂, the gap in r²SCAN+U was 0.9 to 1.4 eV too narrow (against the measured gaps in McCleskey et al., J. Appl. Phys. 113, 013515, 2013).", "With spin–orbit coupling a gap in r²SCAN+U is usually too narrow, so it needn't be nearer the real one than the gap without.", "r²SCAN+U can choose the wrong magnetic order, or give one to a crystal that really has none."], "caution": "Some of these results are doubtful; see the notes after them.", "structure": {"cell": {"a": 6.199, "b": 6.629, "c": 8.766, "alpha": 89.89, "beta": 89, "gamma": 89.63}, "sites": [["Na", "1a", 0, 0, 0], ["Pu", "1b", 0, 0, 0.5], ["Sn", "2i", 0.486, 0.502, 0.7613], ["Cl", "2i", 0.2048, 0.815, 0.2554], ["Cl", "2i", 0.2558, 0.8791, 0.7376], ["Cl", "2i", 0.2494, 0.3339, 0.4587], ["Cl", "2i", 0.2747, 0.3349, 0.0392]], "relaxed_in": "r²SCAN+U (U = 1 eV on Pu)", "before_relaxation": {"source": "a calculated one from the Alexandria database", "space_group": "P-1", "cell": {"a": 6.5, "b": 6.735, "c": 8.621, "alpha": 89.86, "beta": 89.96, "gamma": 88.86}, "sites": [["Na", "1a", 0, 0, 0], ["Pu", "1b", 0, 0, 0.5], ["Sn", "2i", 0.499, 0.5024, 0.7593], ["Cl", "2i", 0.2034, 0.8197, 0.2582], ["Cl", "2i", 0.2284, 0.8462, 0.7411], ["Cl", "2i", 0.2579, 0.313, 0.4743], ["Cl", "2i", 0.2862, 0.3309, 0.0186]]}}, "values": {"formation_energy_eV_per_atom": -1.698, "energy_above_hull_meV_per_atom": 41, "band_gap_eV": 1.96, "gap_is_direct": false, "least_direct_gap_eV": 1.97, "density_g_per_cm3": 3.63, "volume_Å3_per_atom": 30.01, "magnetic_order": "ferromagnetic", "kind_of_order_is_decided_in_this_method": false, "net_moment_μB_per_formula_unit": 5.0, "band_gap_with_spin_orbit_eV": 1.77, "dimensions_of_bonding": 3, "is_polar": false, "nearest_neighbours_Å": {"Sn–Cl": 2.56, "Pu–Cl": 2.73, "Na–Cl": 2.83}, "neighbours": {"Na": "6 Cl (2 at 2.83, 2 at 2.86 and 2 at 2.88 Å) [NaCl₆ octahedron, angles 75 to 105°]", "Pu": "6 Cl (2 at 2.73, 2 at 2.75 and 2 at 2.76 Å) [PuCl₆ octahedron, angles 79 to 101°]", "Sn": "6 Cl at 2.56 to 3.25 Å [SnCl₆ octahedron, uneven bonds, angles 81 to 110°]", "Cl1 and Cl2": "1 Pu at 2.75 to 2.76 Å, 1 Sn at 2.84 to 2.88 Å and 1 Na at 2.86 to 2.88 Å", "Cl3": "1 Pu at 2.73 Å and 2 Sn at 2.74 and 3.25 Å", "Cl4": "2 Sn at 2.56 and 2.96 Å and 1 Na at 2.83 Å"}, "lowest_mixture_of_other_formulas": [{"formula": "NaSn2Cl5", "space_group": "Pnnm", "share_of_atoms": 0.667, "formation_energy_eV_per_atom": -1.378, "structure_is_from": "the Materials Project"}, {"formula": "PuCl3", "space_group": "P6_3/m", "share_of_atoms": 0.333, "formation_energy_eV_per_atom": -2.461, "structure_is_from": "the Materials Project"}], "energy_above_that_mixture_meV_per_atom": 41}, "notes_on_the_results": {"notes": ["Another state ties with parallel spins, which are shown by convention.", "The lowest orders that were compared lie within 1 meV per magnetic atom of each other, so in this method the crystal would order only below about 10 K, if at all, unless other pairs of spins couple more strongly.", "Through its 6 Cl, Na shares edges with 2 Pu, and corners with 8 Sn. Through its 6 Cl, Pu shares edges with 2 Na, and corners with 8 Sn. Through its 6 Cl, Sn shares edges with 2 Sn, and corners with 4 Na and 4 Pu.", "The magnetic order is undecided, since the lowest states are too close to rank with confidence.", "The gap depends on the order: in r²SCAN+U and on the same k-points, another state, with opposed spins and no net moment, has a gap that is 0.08 eV wider.", "Occupations of the f shells' natural orbitals, out of 1 for each spin, with U = 1 eV on Pu: Pu, majority 1.00, 0.99 × 4, 0.07 × 2 and minority 0.05, 0.04, 0.03, 0.02, 0.01 × 2, 0.00. These 5f orbitals are found without spin–orbit coupling, which would mix them, so the real states are combinations of them.", "The electrons with a U may settle in several states, and this is the lowest that a search found in this cell.", "The band gap is indirect, from the zone-boundary point k = (0, 0, 0.5) to the zone-boundary point k = (0.5, 0.5, 0.5). Both edges of the gap belong to the majority spin. The least direct gap within one spin lies at the zone-boundary point k = (0, 0, 0.5). Here k is in the reciprocal axes of the conventional cell."]}, "run_times": {"relaxation_and_ground_state": ["The learned potential PET-OMat, first guess at the structure, which DFT may not use (12 atoms): 9 s on 4 vCPUs (Intel Xeon).", "r²SCAN+U single point, 9 runs (spin-polarised): from 19 s (24 atoms, 12 k-points, light settings) to 3.2 min (12 atoms, 36 k-points) on 16 vCPUs (Intel Xeon), summing to 8.3 min.", "r²SCAN+U single point, 7 runs (12 atoms, spin-polarised, light settings): from 33 s (18 k-points) to 2.0 min (24 k-points) on 4 vCPUs (Intel Xeon), summing to 9.4 min.", "r²SCAN+U search for the lowest filling of the orbitals, 2 runs (12 atoms, 8 k-points, spin-polarised, light settings): 20 s to 1.8 min each on 4 vCPUs.", "r²SCAN+U relaxation, 3 runs (spin-polarised): from 4.5 min (12 atoms, 108 k-points, 2 steps) to 8.0 min (12 atoms, 36 k-points, 18 steps) on 16 vCPUs (Intel Xeon), summing to 20 min.", "r²SCAN+U single point with band energies, 4 runs (12 atoms, spin-polarised): from 29 s (24 k-points, bands at 19 k-points) to 86 s (108 k-points, bands at 127 k-points) on 16 vCPUs (Intel Xeon), summing to 4.4 min.", "r²SCAN+U+SOC single point with band energies, 2 runs (12 atoms, 24 k-points): 2.7 min (bands at 19 k-points) and 5.1 min (with a search for the band edges over many further k-points) on 16 vCPUs.", "Together these used 12 vCPU-hours."]}}